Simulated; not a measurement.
{"formula": "KNa3Th2Te6", "space_group": "C2/m", "property": "orbital make-up of the electronic states", "method": {"name": "r²SCAN+rVV10, with Löwdin's projections of the states", "program": "our DFT code", "known_error": "In our tests on 61 crystals, our DFT code and VASP agreed within 0.05 eV on a centre and 1 point on a share nine times in ten, but another choice of orbitals often changes a share by 10 to 60% of itself, and typically moves a centre by 0.1 eV, or by 0.3 for an early metal's d and 0.7 for a metal's p."}, "notes": ["Our DFT code projects the states on free atoms' orbitals, made orthogonal by Löwdin's method, and our own script averages over energy, so counts and shares are approximate.", "A shell's centre is the mean energy of the middle 80% of its filled states, over all its element's atoms, and its marks are the means around their 10% and 90% points. Its count includes its share of the bonds, so a formally empty shell has one too.", "Energies are from the valence-band top, and states are counted down to −12 eV, or −17 for K 3p, Th 6d, Te 5s and Te 5p. A shell may have gaps between its marks, so its centre is a mean and needn't be a level. Weight in a distant band can pull a mark far out, and the centre too.", "The shares of the highest filled and the lowest empty state are means over any states that are degenerate with them. Those within 0.3 eV can differ, since a flatter band nearby can outweigh that state.", "In reality the 5f states of Th are much changed by spin–orbit coupling and by correlation, which are left out, so their figures are only a rough guide.", "The rest of the states lies in shells that aren't named, such as most elements' outer s, or in no orbital, as between the atoms. Most metals' empty p shells aren't projected on, so their neighbours' counts and shares take in part of that weight.", "The d shell of Th is wide enough to take in part of the neighbours' states, so its weight in the filled states can be too high.", "The f shell of Th is empty in the free atom, so its count is mixed in from other states, and its weight in the filled states depends much on the projection.", "r²SCAN puts the empty f levels of Th too low, so their share of the lowest empty states can be too high.", "These states are calculated without spin–orbit coupling, which would split Te 5p, Th 5f and Th 6d.", "The remaining notes are on the crystal's structure and ground state.", "The gap in r²SCAN+rVV10 is typically 20 to 30% too narrow, by our tests.", "With spin–orbit coupling a gap in r²SCAN+rVV10 is usually too narrow, so it needn't be nearer the real one than the gap without."], "structure": {"cell": {"a": 19.775, "b": 4.573, "c": 9.313, "beta": 101.9}, "sites": [["K", "2a", 0, 0, 0], ["Na", "2c", 0, 0, 0.5], ["Na", "4i", 0.3432, 0, 0.1659], ["Th", "4i", 0.3395, 0, 0.6716], ["Te", "4i", 0.172, 0, 0.5729], ["Te", "4i", 0.1778, 0, 0.1075], ["Te", "4i", 0.4933, 0, 0.7287]], "relaxed_in": "r²SCAN+rVV10", "starting_structure": "a calculated one from the Alexandria database"}, "values": {"filled_shells": {"K 3p": {"electrons_per_atom": 6.0, "centre_eV": -12.99, "lower_mark_eV": -13.0, "upper_mark_eV": -12.9}, "Th 6d": {"electrons_per_atom": 2.4, "centre_eV": null, "lower_mark_eV": null, "upper_mark_eV": -0.8}, "Th 5f": {"electrons_per_atom": 0.6, "centre_eV": -0.96, "lower_mark_eV": -3.3, "upper_mark_eV": -0.3}, "Te 5s": {"electrons_per_atom": 1.7, "centre_eV": -9.86, "lower_mark_eV": -10.4, "upper_mark_eV": -9.0}, "Te 5p": {"electrons_per_atom": 4.7, "centre_eV": -1.43, "lower_mark_eV": -2.7, "upper_mark_eV": -0.4}}, "shares_within_0.3_eV_of_the_valence_band_top_percent": {"Te 5p": 86, "Th 6d": 7, "Th 5f": 5, "the rest": 2}, "shares_within_0.3_eV_of_the_conduction_band_bottom_percent": {"Th 6d": 70, "Te 5p": 9, "Th 5f": 9, "Te 5s": 1, "the rest": 11}, "shares_of_the_highest_filled_state_percent": {"Te 5p": 86, "Th 6d": 10, "Th 5f": 3, "the rest": 1}, "shares_of_the_lowest_empty_state_percent": {"Th 6d": 75, "Te 5p": 8, "Th 5f": 3, "Te 5s": 1, "the rest": 13}}, "ground_state": {"method": "r²SCAN+rVV10", "program": "our DFT code", "energy_above_hull_meV_per_atom": 46, "magnetic_order": "none"}, "notes_on_the_results": {"notes": ["Part of Th 6d lies far down, among the s bands, which pull its lower mark down to −8.8 eV, and can pull its centre too, which comes out at −2.52 eV, so neither is given as a value.", "The highest energy at which K 3p holds most of the states is −12.88 eV, and the next band begins 2.10 eV above that."]}, "run_times": {"this_property": ["Our DFT code, r²SCAN+rVV10 single point with density of states (12 atoms, 108 k-points, 1,014-point k-mesh for the density of states): 1.9 min on 16 vCPUs (Intel Xeon)."]}}